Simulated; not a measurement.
{"formula": "Ti4MoIr5", "space_group": "P4/mmm", "property": "optical response and colour of a metal", "method": {"name": "r²SCAN", "program": "dft", "known_error": "In our tests on 21 metals, its reflectance near 633 nm missed the measured one by 4 percentage points in the median, but by 19 to 28 in copper, TiN and AuAl₂, and in an earlier test by 38 in VN."}, "notes": ["The spectrum is that of independent particles, without local fields or spin–orbit coupling. The free electrons' damping isn't calculated, but taken as 0.1 eV. The transitions between bands are smeared by 0.1 eV, and their lifetimes, which would smooth peaks and dips, are left out.", "A reflectance is a flat surface's at normal incidence, and the colour is that of its mirror reflection in daylight. They and ε are means over polarisations. The film is free-standing and has that mean ε, and the sunlight is AM1.5G. The sphere is far smaller than the wavelength, and a value for a range is a mean over photon energy.", "The lowest plasmon is taken as the first energy at which ε₁ rises through zero with an ε₂ under 2, or under 5 if that zero is sharp. The strongest peak of energy loss can lie far higher. Over 8 eV ε₁ often grazes zero, so the plasmon can be many eV wide, and another zero could have counted. Its energy hasn't been tested against measurement."], "structure": {"cell": {"a": 2.877, "c": 17.921}, "sites": [["Ti", "2g", 0, 0, 0.2041], ["Ti", "2g", 0, 0, 0.4014], ["Mo", "1a", 0, 0, 0], ["Ir", "1d", 0.5, 0.5, 0.5], ["Ir", "2h", 0.5, 0.5, 0.1048], ["Ir", "2h", 0.5, 0.5, 0.3033]], "relaxed_in": "r²SCAN", "starting_structure": "a calculated one from the Alexandria database"}, "values": {"unscreened_plasma_energy_of_free_electrons_eV": 5.6, "least_unscreened_plasma_energy_over_polarisations_eV": 5.23, "polarisation_of_plasmon_and_onset": "none, as they are those of the mean ε", "lowest_plasmon_eV": 12.84, "interband_onset_eV": null, "reflectance_percent": {"450 nm": 58, "550 nm": 58, "633 nm": 57, "650 nm": 56}, "permittivity_at_633_nm": {"ε1": 16, "ε2": 33}, "interband_ε2": {"0.5 eV": 41, "0.75 eV": 21, "1 eV": 15, "1.25 eV": 15, "1.5 eV": 17, "2 eV": 33, "3 eV": 29, "5 eV": 14}, "colour_CIELAB": {"L*": 81, "a*": 0, "b*": -1, "C*": 1}, "sunlight_absorbed_by_an_opaque_piece_percent": 41, "daylight_through_a_10_nm_film_percent": 12, "width_of_hyperbolic_range_eV": 0.0, "absorption_of_a_small_sphere_in_water_um2_per_um3": {"400 to 700 nm": 7.6, "700 to 1350 nm": 5.2}, "mean_interband_ε2_from_800_to_2500_nm": 19}, "ground_state": {"method": "r²SCAN", "program": "dft", "energy_above_hull_meV_per_atom": 93, "magnetic_order": "none"}, "notes_on_the_results": {"notes": ["The free electrons' plasma energy is 5.60 eV (5.8 across c and 5.2 along c). The mean ε₁ first rises through zero at 1.18 eV, but with an ε₂ of 16 that is too damped to count as a plasmon. The lowest zero that is sharp, or has little loss, is the plasmon at 12.84 eV.", "Up to 8 eV, the mean ε₂ of the transitions between bands has a local peak of 33 at 2.1 eV. It is already over 1 at 0.3 eV, the lowest energy that is looked at, so no onset is given. A clear window, in which it stays under 1 just above the plasmon, is looked for only where the plasmon lies under 5 eV.", "At 633 nm, depending on the polarisation, it reflects 59% across c and 53% along c, a contrast of 6 points.", "Between 0.5 and 5 eV, a small sphere of it in water absorbs with its most prominent peak at 1.29 eV, where its cross-section for each volume is 7.0 μm² per μm³ and ε is −3.8 + 12i for the polarisation that absorbs most. By 5 eV that cross-section has risen further, to 35. The sphere's plasmon needs ε₁ near −3.5 and a small ε₂.", "From 2.65 eV to 3.62 eV, ε₁ is negative for one polarisation and positive for another, and that is the widest of several such stretches. But to count as hyperbolic it has to be larger in size than ε₂ in both, and no such range is 0.05 eV wide. Within that stretch it comes nearest at 3.16 eV, where ε is −7.1 + 29i across c and 5.8 + 24i along c."]}, "run_times": {"this_property": ["r²SCAN single point with independent-particle optics (10 atoms, 484 k-points, 242-point k-mesh for the optics, 173 bands, k·p interpolation between the k-points): 3.2 min on 4 vCPUs (Intel Xeon)."]}}